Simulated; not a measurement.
{"formula": "PuI3", "space_group": "R-3", "property": "band gap", "method": {"name": "HSE06, without phonons or spin–orbit coupling", "program": "dft", "known_error": "We have no test on such magnets, and in our tests on four magnetic dioxides of actinides HSE06 missed the measured gap by 0.3 eV on average."}, "notes": ["Whether the gap is direct is judged in the zone of the magnetic cell, which is twice as large as the crystal's primitive cell and folds its bands.", "Spin–orbit coupling, which is left out, splits a partly filled f shell, and may change this gap markedly.", "The remaining notes are on the crystal's structure and ground state.", "A partly filled 5f shell has several states in r²SCAN, and a calculation can end in one that is up to 0.1 eV per atom above the lowest, with another gap and another ranking of the magnetic orders.", "r²SCAN puts the filled 5f levels of plutonium too high and the empty ones too low, so the real gap may be much wider than r²SCAN's, as it was by 1.5 to 2 eV in our tests of three dioxides.", "r²SCAN+rVV10 can choose the wrong magnetic order, or give one to a crystal that really has none."], "caution": "The crystal's structure or ground state is in some doubt; see the notes after the results.", "values": {"band_gap_eV": 2.73, "gap_type": "direct", "least_direct_gap_eV": 2.73, "band_gap_with_spin_orbit_eV": null}, "structure": {"cell": {"a": 7.703, "c": 20.757}, "sites": [["Pu", "6c", 0, 0, 0.1663], ["I", "18f", 0.001, 0.3394, 0.4151]], "relaxed_in": "r²SCAN+rVV10", "starting_structure": "a calculated one from the Alexandria database"}, "ground_state": {"method": "r²SCAN+rVV10", "program": "dft", "energy_above_hull_meV_per_atom": 9, "band_gap_eV": 0.97, "band_gap_with_spin_orbit_eV": 0.83, "magnetic_order": "antiferromagnetic"}, "notes_on_the_results": {"notes": ["HSE06 with spin–orbit coupling isn't set up here for magnets. The change that the coupling makes in r²SCAN+rVV10 would leave a gap of 2.59 eV, but what it does to this partly filled shell there needn't hold in HSE06.", "The remaining notes are on the crystal's structure and ground state.", "The crystal lies 9 meV per atom above another structure of this formula, one from the Materials Project in space group Cmcm.", "The ground state's moments on plutonium are the spins alone, without the orbital moments that spin–orbit coupling brings. The real moments on plutonium, and their order, may be quite different, or they may vanish.", "In its magnetic order, a distortion strains the crystal by up to 0.6% and shifts atoms by up to 0.02 Å, which is averaged out in the structure that is given.", "The ground state's band edges weren't searched for again with spin–orbit coupling, so its gap with that may be too wide."]}, "run_times": {"this_property": ["HSE06 single point with band energies, 2 runs (16 atoms, 12 k-points, bands at 6 k-points, spin-polarised): 22 min to 1.9 h each on 32 vCPUs (Intel Xeon).", "PBEsol+U single point, with its SCF unconverged (16 atoms, 4 k-points, spin-polarised): 1.8 min on 4 vCPUs (Intel Xeon).", "PBEsol+U single point, 2 runs (16 atoms, 4 k-points, spin-polarised): 37 s to 6.7 min each on 4 vCPUs (Intel Xeon).", "PBEsol+U search for the lowest filling of the orbitals (16 atoms, 4 k-points, spin-polarised, light settings): 8.6 min on 4 vCPUs (Intel Xeon).", "Together these used 73 vCPU-hours."]}}